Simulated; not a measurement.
{"title": "H* → H(g), at a surface P atom on H-covered In₀.₅Ga₀.₅P(001)-2×2", "sort": "desorption of a radical", "process": "epitaxy on In₀.₅Ga₀.₅P from the vapour, or its doping, pretreatment or contamination", "equation": "H* → H(g)", "surface": "H-covered In₀.₅Ga₀.₅P(001)-2×2: rows of P dimers. One atom of each dimer bears H. The site is opposite ends of two neighbouring dimers (P and P), which each bear H. The step takes place at the first of those two atoms. In the equation, * marks a group on the surface.", "series": [{"series": "desorption of a radical, as the crystal changes (reaction: H* → H(g); face: (001)-2×2; cover of the other sites: H; other atom's group: H; at a surface P atom)", "what_changes": "the crystal", "here": "In₀.₅Ga₀.₅P"}, {"series": "desorption of a radical, as the reaction changes (crystal: In₀.₅Ga₀.₅P; face: (001)-2×2; cover of the other sites: H; other atom's group: H; at a surface P atom)", "what_changes": "the reaction", "here": "H* → H(g)"}], "method": {"slab": "The slab has 7 atomic layers, and was built at the weighted mean of the r²SCAN+rVV10 lattice constants of GaP and InP. Its atoms are in one fixed random arrangement, apart from the site's, and other arrangements would give other values. Its lowest two layers are held, as is the underside's ending of H on three dangling bonds in four. The top's reconstruction and cover were chosen, and weren't tested against others. For this record DFT relaxed all but the 28 held atoms of the slab's 72 (Ga₁₂In₁₂P₃₂H₁₆), in a periodic cell of 11.32 by 11.32 Å at 90° (1.28 nm²) that is 22.5 Å high.", "dft": "Plane-wave PAW DFT in our DFT code, with a cutoff of 510 eV (around which the plane waves fade out), a 2×2 mesh of k-points shifted from Γ by 0.5 and 0.5 of a step, Gaussian smearing of 0.02 eV and a dipole correction. Each gas is one molecule in a box, at the same cutoff. Structures were converged on r²SCAN+rVV10's own forces, to 0.03 eV/Å unless a doubt says otherwise, by our optimiser, in which a learned potential only chooses the next point. Each energy is then a single point with a search for lower electronic states, magnetic ones included. The values in HSE06-D3(BJ), rev-vdW-DF2, RPBE and ωB97M-V are such single points on r²SCAN+rVV10's structures, and not those methods' own minima or saddles. RPBE has no dispersion term, so can put a state that dispersion binds, as it does a large adsorbed molecule, far too high.", "search": "Where a state's sites or forms were searched, that was done with the potential PET-MAD (PET-MAD-S 1.6, learned from r²SCAN without spin), with D3(BJ) added. DFT relaxed the lowest few, and its lowest is given, passing over any that were seen to have split or swapped atoms. A lower form may exist."}, "known_errors": ["Too few measurements were found to check this sort of step. Against the measured barrier to methyl's desorption from GaAs(001), whose face and coverage needn't be ours, r²SCAN+rVV10 was 0.37 eV too low (19% of its size). On the same structures the error was 0.26 eV (13%) in HSE06-D3(BJ), 0.36 eV (18%) in rev-vdW-DF2, 0.74 eV (38%) in RPBE.", "On our structures, mostly of non-metals, VASP's single points repeated 133 of r²SCAN+rVV10's barriers to 0.008 eV on average (1% of their mean size), and 159 reaction energies to 0.012 eV (1%). A finer k-mesh moved such values by under 0.01 eV on average (under 1%), and by 0.17 eV at most.", "Energies are electronic ones, extrapolated to no smearing, with no zero-point, thermal or entropy terms and no spin–orbit coupling. They hold for this slab and coverage, and the slab's size wasn't varied for this case."], "values": [{"quantity": "desorption energy", "definition": "The energy that it takes to break the P–H bond and carry the radical to the gas, with the surface relaxed before and after. No path between the two was calculated.", "eV": {"r²SCAN+rVV10": 3.32, "HSE06-D3(BJ)": 3.38, "rev-vdW-DF2": 3.37, "RPBE": 3.18}, "agreement": "The slab's 3 methods with dispersion agree on the sign, and span 0.06 eV, or 2% of r²SCAN+rVV10's value. RPBE, without dispersion, has the same sign as r²SCAN+rVV10."}], "states": {"about": "All of these are r²SCAN+rVV10's, unless a key names another method. An atom's number is its place in the cell, and a bonded neighbour is any atom within about 1.3 times the sum of the covalent radii, which at a saddle can be a mere contact. Bader's charges are left out where their basins were doubtful, and on a slab with covalent bonds between like atoms, where their signs can mislead. Löwdin's are on another scale, and are too positive by the electrons that their orbitals miss, as their mean shows. Atoms' moments are Hirshfeld's. A slab's gap and edges are those of the whole thin slab at its k-points, surface states and underside included, so they aren't the material's own. Those points omit Γ, so they can overstate even the slab's gap, and serve only to compare states. The dipole is the whole cell's, and is positive where its positive end is on top.", "each": [{"state": "the surface before", "formula": "Ga₁₂In₁₂P₃₂H₁₆", "forms_relaxed_by_dft": 2, "bonded_neighbours_Å": {"P4": "H71 1.41, P5 2.23, Ga12 2.43, In14 2.59", "H71": "P4 1.41"}, "loewdin_charges_e": {"P4": 0.12, "H71": 0.06, "mean of all atoms": 0.03}, "gap_eV": {"r²SCAN+rVV10": 1.76, "HSE06-D3(BJ)": 2.25}, "band_edges_from_the_vacuum_eV": {"r²SCAN+rVV10": {"highest_filled": -5.1, "lowest_empty": -3.34}, "HSE06-D3(BJ)": {"highest_filled": -5.35, "lowest_empty": -3.1}}, "dipole_e_Å": -0.21, "positions_Å": "P4 6.30 4.95 15.08; P5 4.80 6.58 15.27; Ga12 5.46 2.98 13.93; In14 8.46 5.97 14.08; H71 6.51 4.58 16.43"}, {"state": "the surface after", "formula": "Ga₁₂In₁₂P₃₂H₁₅", "forms_relaxed_by_dft": 2, "bonded_neighbours_Å": {"P4": "P5 2.14, Ga12 2.40, In14 2.56"}, "loewdin_charges_e": {"P4": -0.03, "mean of all atoms": 0.03}, "moments_muB": {"cell": 1.0, "P4": 0.4, "P5": 0.26}, "gap_eV": {"r²SCAN+rVV10": 0.69, "HSE06-D3(BJ)": 1.14}, "band_edges_from_the_vacuum_eV": {"r²SCAN+rVV10": {"highest_filled": -5.16, "lowest_empty": -4.47}, "HSE06-D3(BJ)": {"highest_filled": -5.4, "lowest_empty": -4.26}}, "dipole_e_Å": -0.28, "positions_Å": "P4 6.33 4.93 15.12; P5 4.88 6.50 15.09; Ga12 5.48 3.00 13.97; In14 8.44 5.96 14.11"}, {"state": "H in the gas", "formula": "H", "bonded_neighbours_Å": {"H1": "none"}, "loewdin_charges_e": {"H1": 0.0, "mean of all atoms": 0.0}, "moments_muB": {"molecule": 1.0, "H1": 1.0}}]}, "run_times": ["relaxations with the learned potential PET-MAD and D3(BJ), 2 runs (71 to 72 atoms): 20 to 25 s each on 8 vCPUs (AMD EPYC).", "r²SCAN+rVV10 relaxation in our DFT code, with the learned potential PET-MAD choosing the steps, 4 runs (71 to 72 atoms): 47 to 244 s each on 16 vCPUs (AMD EPYC, Intel Xeon Platinum 8259CL).", "r²SCAN+rVV10 single point in our DFT code, with a search for lower electronic states, 4 runs (71 to 72 atoms): 59 to 280 s each on 16 vCPUs (AMD EPYC, Intel Xeon).", "rev-vdW-DF2 single point in our DFT code, with a search for lower electronic states, 2 runs (71 to 72 atoms): 132 to 193 s each on 16 vCPUs (Intel Xeon).", "RPBE single point in our DFT code, with a search for lower electronic states, 2 runs (71 to 72 atoms): 78 to 151 s each on 16 vCPUs (Intel Xeon).", "HSE06-D3(BJ) single point in our DFT code, with a search for lower electronic states, 2 runs (71 to 72 atoms): 360 to 678 s each on 16 vCPUs (AMD EPYC, Intel Xeon).", "ωB97M-V single point in our DFT code, with a search for lower electronic states (72 atoms): 2,307 s on 16 vCPUs (Intel Xeon).", "r²SCAN+rVV10 relaxation of a molecule in our DFT code, with the learned potential PET-MAD choosing the steps (1 atoms): 35 s on 8 vCPUs (AMD EPYC).", "r²SCAN+rVV10 single point of a molecule in our DFT code, with a search for lower electronic states (1 atoms): 34 s on 8 vCPUs (AMD EPYC).", "rev-vdW-DF2 single point of a molecule in our DFT code, with a search for lower electronic states (1 atoms): 10 s on 8 vCPUs (AMD EPYC).", "RPBE single point of a molecule in our DFT code, with a search for lower electronic states (1 atoms): 7 s on 8 vCPUs (AMD EPYC).", "HSE06-D3(BJ) single point of a molecule in our DFT code, with a search for lower electronic states (1 atoms): 8 s on 8 vCPUs (AMD EPYC).", "ωB97M-V single point of a molecule in our DFT code, with a search for lower electronic states (1 atoms): 18 s on 8 vCPUs (AMD EPYC)."]}